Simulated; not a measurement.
{"formula": "K2TiTeSe2", "space_group": "Cmcm", "property": "electric field gradients and quadrupole couplings", "method": {"name": "r²SCAN+rVV10", "program": "dft", "known_error": "In our tests on 74 crystals, 83 quadrupole couplings of various elements lay typically 10% from the measured ones, and within 25% four times in five, though small ones can be far off."}, "notes": ["The gradients are for atoms at rest. Vzz is the tensor's principal value of largest size. A coupling is the size of eQVzz/h, for the isotope's tabulated quadrupole moment Q (Stone, IAEA, INDC(NDS)-0833, 2021).", "Spin–orbit coupling is left out, which can move the gradients at and beside Te. In our tests it moved some heavy elements' by next to nothing, and Bi's in Bi₂Se₃ by over half.", "The remaining notes are on the crystal's structure and ground state.", "Without spin–orbit coupling, a narrow gap in r²SCAN+rVV10 of a compound of Sb, Te, Hg or Tl can be too wide as well as too narrow."], "caution": "Some of these results are doubtful; see the notes after them.", "structure": {"cell": {"a": 11.801, "b": 9.223, "c": 6.783}, "sites": [["K", "8g", 0.1634, 0.1842, 0.25], ["Ti", "4c", 0, 0.5761, 0.25], ["Te", "4c", 0, 0.855, 0.25], ["Se", "8e", 0.3542, 0, 0]], "relaxed_in": "r²SCAN+rVV10", "starting_structure": "a calculated one from the Open Quantum Materials Database"}, "values": {"sites": {"K": {"Vzz_1e21_V_per_m2": 1.42, "asymmetry": 0.81, "isotope": "39K", "quadrupole_coupling_size_MHz": 2.06, "highest_NQR_line_MHz": 1.14}, "Ti": {"Vzz_1e21_V_per_m2": 2.34, "asymmetry": 0.72, "Vzz_axis": "along b (towards a neighbouring Te)", "isotope": "49Ti", "quadrupole_coupling_size_MHz": 14.0, "highest_NQR_line_MHz": 2.83}, "Te": {"Vzz_1e21_V_per_m2": -2.06, "asymmetry": 0.54}, "Se": {"Vzz_1e21_V_per_m2": 4.25, "asymmetry": 0.99}}}, "ground_state": {"method": "r²SCAN+rVV10", "program": "dft", "energy_above_hull_meV_per_atom": 0, "magnetic_order": "none"}, "notes_on_the_results": {"notes": ["Where the asymmetry is near 1, Vzz's sign and axis say little.", "The remaining notes are on the crystal's structure and ground state.", "The crystal's relaxation began in space group C2/c with 12 atoms in the primitive cell, and ended within 0.03 Å of the higher symmetry of space group Cmcm."]}, "run_times": {"this_property": ["r²SCAN+rVV10 single point with electric field gradients (12 atoms, 96 k-points): 12 s on 16 vCPUs (Intel Xeon)."]}}